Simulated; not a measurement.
{"formula": "WFe3Al2", "space_group": "P4/mmm", "property": "magnetic moments under pressure", "method": {"name": "r²SCAN, from cells of slightly less and more volume with the shape and atoms relaxed, at 0 K", "program": "dft", "known_error": "In our tests of r²SCAN on three strongly magnetic metals, the net moment's fall with pressure was within 12% of the measured one in two of them, but three times too small in YFe₂, and in 29 crystals whose d ln m/d ln V was 1 or more, another meta-GGA found no magnetic order in half, and typically differed by a factor of two in the rest."}, "notes": ["The values leave out spin–orbit coupling.", "The remaining notes are on the crystal's structure and ground state.", "r²SCAN puts the magnetic metals Cr, Fe and Co too low in energy beside many of their compounds, so one that has been made can seem unstable, most of all where that element is among its competing phases.", "r²SCAN can give a metal moments that are too large, or that the real one lacks, and can choose the wrong order."], "structure": {"cell": {"a": 2.958, "c": 8.795}, "sites": [["W", "1a", 0, 0, 0], ["Fe", "1d", 0.5, 0.5, 0.5], ["Fe", "2h", 0.5, 0.5, 0.1742], ["Al", "2g", 0, 0, 0.3381]], "relaxed_in": "r²SCAN", "starting_structure": "a calculated one from the Alexandria database"}, "values": {"log_moment_slope_with_log_volume": 1.68, "hydrostatic_bulk_modulus_GPa": 151}, "ground_state": {"method": "r²SCAN", "program": "dft", "energy_above_hull_meV_per_atom": 105, "magnetic_order": "antiferromagnetic"}, "notes_on_the_results": {"notes": ["With 2% less and more volume (steps of 0.02 in ln V), and the shape and atoms relaxed, in the same magnetic order, the pressure changes by +3.13 and −2.90 GPa, which is a bulk modulus of 151 GPa. Each 1% of volume changes a by 0.37% and c by 0.25%.", "The integral of the spin density's size, which is 1.21 μB per atom, changes by −3.46% when squeezed and by +3.25% when stretched, so d ln m/d ln V is 1.68."]}, "run_times": {"this_property": ["r²SCAN relaxation in a fixed cell, 5 runs (12 atoms, 576 k-points, spin-polarised): from 12 s (1 step) to 56 s (4 steps) on 16 vCPUs, summing to 2.1 min."]}}